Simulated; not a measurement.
{"material": "amorphous Sb₂₅Ge₁₉Se₅₆", "family": "infrared chalcogenide glasses", "design": {"base": "Se", "second": "Sb", "second_percent": 25, "third": "Ge", "third_percent": 19, "fourth": null, "fourth_percent": 0}, "nominal_atomic_percent": {"Ge": 19.0, "Sb": 25.0, "Se": 56.0}, "method": "One cell of this glass, which learned potentials quenched from the melt and DFT then relaxed. One cell's values scatter about the glass's. The melts were cooled under a load, which was chosen to bring six trial glasses near their measured densities. So fast a quench leaves more disorder than a real glass has, and the composition may really crystallise or unmix. VASP then calculated the cells in r²SCAN+rVV10 at one k-point, without spin. A cell counts as relaxed if no force is over 0.15 eV/Å. A learned potential proposes how the ions follow a strain or a field, and directions in which it slides are pinned. That can leave one cell's modulus a fifth too high. The moduli are Voigt's averages, an upper bound. Neighbours are counted within 0.4 Å of the sum of their covalent radii but not across four-membered rings, and their means are over the atoms. The mean bond length averages each kind of bond's median. The formation energy is from the elements' crystals and molecules, whose runs had their own cutoff and k-meshes, with no correction. The electrons' responses are plain r²SCAN's. The spectrum is of independent electrons on a finer mesh, with the empty bands raised by HSE06's shift. Tauc's line is fitted where α is 100,000 to 400,000 per cm. The index is at 1550 nm, from that spectrum alone. The index leaves out the defects' absorption, below the Tauc gap or under 0.25 eV in r²SCAN. A nearly gapless cell's index can be a fifth from the others'.", "check_against_measurements": {"summary": "Against measurements on chalcogenide films and glasses, this method's mean error, and its root-mean-square error in a change, were: density 3% low and 4% (32 cases, and 1 with no value); Young's modulus 14% low and 20% (32 cases); index 7% high and 11% (18 cases); dielectric constant κ 4% high and 24% (8 cases, and 2 with no value); Tauc gap 22% low and 29% (27 cases). Over amorphous materials of all sorts, they were 1% high and 2% for 50 bond lengths, and 1% high and 13% for 53 coordination numbers. Between like materials the Tauc gap did no better than predicting no change. There were too few cases to judge dielectric constant κ. No formation energy or thermal conductivity was compared.", "properties": {"density": {"bar": "met", "least_change_taken_as_resolved": "10%"}, "Young's modulus": {"bar": "missed, with an error in a change of 20%, against a bar of 13% and 44% for predicting no change", "least_change_taken_as_resolved": "22%"}, "refractive index": {"bar": "missed, with an error in a change of 11%, against a bar of 3.5% and 22% for predicting no change", "least_change_taken_as_resolved": "13%"}, "mean bond length": {"bar": "missed, with an error in a change of 2.7% among films, against a bar of 2% and 22% for predicting no change", "least_change_taken_as_resolved": "4%"}, "mean coordination number": {"bar": "missed, with an error in a change of 13% (15% among films), against a bar of 10% and 69% for predicting no change", "least_change_taken_as_resolved": "17%"}}, "failed": {"Tauc gap, between like materials": "an error in a change of 29%, against a bar of 9% and 24% for predicting no change"}}, "atoms_in_the_cell": {"Ge": 19, "Sb": 24, "Se": 55}, "density_g_per_cm3": 4.96, "youngs_modulus_gpa": 21.052, "mean_coordination": 2.694, "mean_bond_length_angstrom": 2.552, "formation_energy_ev_per_atom": -0.162, "static_dielectric_constant": 19.684, "refractive_index": 3.309, "tauc_gap_ev": 1.068, "bulk_modulus_gpa": 16.245, "shear_modulus_gpa": 8.198, "electronic_dielectric_constant": 10.397, "hse06_gap_between_levels_at_gamma_ev": 1.031, "failures": [], "structure_from_the_learned_potential": {"cubic_cell_side_angstrom": 14.207, "positions_angstrom": {"Ge": [[3.669, 4.579, 4.83], [8.007, 11.815, 7.634], [12.365, 11.973, 2.263], [12.126, 0.07, 1.197], [2.279, 10.672, 12.563], [4.662, 13.426, 13.516], [10.709, 3.973, 7.192], [4.622, 7.307, 2.795], [9.01, 11.925, 12.821], [10.832, 9.073, 3.978], [3.99, 0.358, 2.976], [1.218, 10.474, 8.91], [0.164, 14.18, 4.071], [12.212, 1.371, 13.287], [13.275, 7.895, 0.219], [13.328, 7.558, 10.363], [10.648, 8.447, 12.545], [2.886, 3.275, 8.117], [8.285, 4.021, 9.05]], "Sb": [[10.868, 1.972, 2.765], [7.415, 6.281, 10.189], [7.397, 2.604, 3.216], [0.244, 10.318, 2.973], [2.367, 5.695, 9.227], [1.382, 13.709, 11.299], [5.35, 9.502, 13.77], [4.954, 5.789, 13.346], [13.622, 10.763, 5.758], [7.059, 0.514, 13.477], [11.805, 4.957, 12.67], [10.677, 5.792, 4.31], [5.748, 11.195, 2.684], [1.389, 0.203, 6.501], [2.501, 3.903, 2.53], [7.315, 1.011, 7.026], [13.067, 13.276, 7.548], [8.492, 8.496, 7.05], [5.603, 7.677, 6.979], [4.519, 2.4, 11.525], [4.491, 11.189, 6.875], [13.968, 1.881, 11.332], [9.957, 0.208, 10.499], [14.114, 4.768, 5.929]], "Se": [[10.851, 6.814, 0.154], [12.454, 0.997, 9.426], [10.589, 3.625, 9.508], [5.427, 5.646, 8.608], [0.911, 9.011, 7.095], [7.503, 12.951, 11.32], [13.981, 5.334, 9.189], [12.541, 9.752, 12.914], [12.547, 7.452, 3.543], [12.012, 2.673, 5.834], [9.976, 1.881, 12.521], [2.581, 6.46, 1.901], [0.215, 0.639, 1.764], [4.107, 9.429, 3.82], [8.874, 0.571, 3.769], [4.872, 9.436, 8.714], [7.119, 1.964, 9.494], [0.661, 12.198, 13.311], [13.555, 11.725, 9.628], [2.679, 12.261, 8.452], [5.604, 13.213, 4.329], [8.386, 12.963, 0.695], [11.106, 12.499, 11.9], [4.375, 2.808, 6.278], [8.876, 7.679, 3.966], [7.077, 4.714, 12.278], [5.618, 1.711, 1.516], [5.711, 5.681, 4.164], [7.441, 10.53, 5.694], [2.982, 4.492, 11.787], [3.372, 1.347, 9.46], [14.046, 6.348, 12.526], [3.754, 12.544, 1.38], [2.35, 6.103, 6.092], [8.699, 10.189, 9.146], [5.981, 12.976, 8.236], [12.144, 13.262, 4.346], [10.735, 7.216, 10.551], [2.792, 9.292, 0.193], [9.057, 3.362, 1.4], [0.138, 3.856, 3.501], [8.561, 9.571, 12.938], [5.071, 7.83, 11.771], [1.854, 9.142, 10.779], [2.912, 0.921, 13.16], [9.446, 13.659, 7.224], [10.391, 10.595, 2.222], [12.701, 3.412, 0.367], [8.359, 3.817, 6.601], [0.69, 2.627, 7.403], [11.102, 6.279, 6.849], [4.315, 11.747, 11.808], [1.689, 12.227, 4.056], [6.353, 7.576, 1.169], [11.163, 9.913, 6.16]]}}, "structure_relaxed_by_dft": {"cubic_cell_side_angstrom": 14.251, "positions_angstrom": {"Ge": [[3.616, 4.604, 4.939], [8.096, 11.891, 7.698], [12.421, 11.873, 2.03], [12.183, 0.011, 1.138], [2.44, 10.727, 12.696], [4.717, 13.508, 13.642], [10.613, 4.133, 7.316], [4.682, 7.261, 2.798], [9.005, 11.975, 12.74], [10.864, 9.178, 3.913], [4.061, 0.466, 3.094], [1.194, 10.55, 9.057], [0.26, 13.97, 3.882], [12.306, 1.543, 13.432], [13.353, 8.237, 0.2], [13.519, 7.579, 10.408], [10.774, 8.543, 12.451], [2.811, 3.167, 8.14], [8.16, 4.09, 9.23]], "Sb": [[10.929, 1.686, 2.95], [7.059, 6.417, 10.331], [7.395, 2.338, 3.433], [0.224, 10.197, 2.33], [2.454, 5.632, 9.247], [1.413, 13.754, 11.431], [5.609, 9.618, 14.048], [4.706, 5.84, 13.304], [13.773, 10.552, 5.707], [7.106, 0.531, 13.485], [12.078, 5.1, 12.777], [10.653, 5.851, 4.355], [5.978, 11.076, 2.38], [1.321, 0.072, 6.365], [2.419, 4.003, 2.635], [7.191, 0.969, 7.112], [13.118, 12.96, 7.306], [8.541, 8.58, 7.017], [5.651, 7.729, 6.816], [4.511, 2.356, 11.511], [4.587, 11.34, 6.693], [13.994, 1.899, 11.385], [10.058, 0.449, 10.579], [14.047, 4.695, 6.122]], "Se": [[10.96, 6.964, 0.083], [12.489, 0.952, 9.561], [10.522, 3.684, 9.613], [5.464, 5.647, 8.375], [0.534, 8.898, 7.534], [7.483, 13.077, 11.319], [14.078, 5.257, 9.416], [12.614, 9.93, 12.797], [12.566, 7.556, 3.546], [11.892, 2.835, 5.871], [10.082, 2.06, 12.664], [2.47, 6.595, 2.189], [0.243, 0.623, 1.682], [4.386, 9.425, 3.761], [8.891, 0.258, 3.697], [4.781, 9.481, 8.501], [7.082, 1.946, 9.617], [0.789, 12.219, 13.474], [13.674, 11.985, 9.693], [2.661, 12.273, 8.325], [5.551, 13.771, 4.686], [8.346, 12.923, 0.614], [11.108, 12.668, 11.952], [4.239, 2.728, 6.262], [8.888, 7.789, 3.993], [6.848, 4.673, 12.289], [5.712, 1.768, 1.51], [5.7, 5.572, 4.158], [7.522, 10.67, 5.715], [2.812, 4.321, 11.725], [3.395, 1.236, 9.432], [0.046, 6.544, 12.755], [3.962, 12.589, 1.502], [2.308, 6.102, 6.224], [8.701, 10.228, 9.184], [6.018, 12.996, 8.295], [12.258, 13.159, 4.176], [10.913, 7.212, 10.533], [3.02, 9.214, 0.158], [9.21, 3.437, 1.93], [0.077, 3.817, 3.664], [8.657, 9.593, 12.829], [4.905, 7.671, 11.586], [1.909, 9.237, 10.911], [2.943, 0.935, 13.27], [9.45, 13.795, 7.313], [10.406, 10.565, 2.045], [12.786, 3.545, 0.506], [8.299, 4.007, 6.745], [0.589, 2.464, 7.485], [11.219, 6.399, 6.875], [4.421, 11.843, 11.923], [1.646, 11.973, 3.843], [6.328, 7.397, 1.048], [11.141, 10.173, 6.034]]}}, "run_times": ["melt and quench on a learned NEP in LAMMPS, and an anneal on PET-MAD-S 1.6, 6 runs (98 to 102 atoms): 1,526 to 1,985 s each on 4 vCPUs (AMD EPYC).", "r²SCAN+rVV10 relaxation in VASP, 6 runs (98 to 102 atoms): 960 to 4,213 s each on 16 vCPUs (AMD EPYC).", "r²SCAN response to a field in VASP, 4 runs (98 to 102 atoms): 1,042 to 2,010 s each on 16 vCPUs (AMD EPYC, Intel Xeon).", "r²SCAN+rVV10 force constants in VASP, 4 runs (98 to 102 atoms): 493 to 712 s each on 16 vCPUs (AMD EPYC).", "r²SCAN+rVV10 elastic constants in VASP, 6 runs (98 to 102 atoms): 672 to 1,498 s each on 16 vCPUs (AMD EPYC).", "HSE06 levels in VASP, 4 runs (98 to 102 atoms): 156 to 237 s each on 16 vCPUs (AMD EPYC, Intel Xeon).", "r²SCAN optical spectrum in VASP, 4 runs (98 to 102 atoms): 512 to 948 s each on 16 vCPUs (AMD EPYC)."]}